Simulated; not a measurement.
{"formula": "Ta5W", "space_group": "Cmmm", "property": "optical response and colour of a metal", "method": {"name": "r²SCAN", "program": "dft", "known_error": "In our tests on 21 metals, its reflectance near 633 nm missed the measured one by 4 percentage points in the median, but by 19 to 28 in copper, TiN and AuAl₂, and in an earlier test by 38 in VN."}, "notes": ["The spectrum is that of independent particles, without local fields or spin–orbit coupling. The free electrons' damping isn't calculated, but taken as 0.1 eV. The transitions between bands are smeared by 0.1 eV, and their lifetimes, which would smooth peaks and dips, are left out.", "A reflectance is a flat surface's at normal incidence, and the colour is that of its mirror reflection in daylight. They and ε are means over polarisations. The film is free-standing and has that mean ε, and the sunlight is AM1.5G. The sphere is far smaller than the wavelength, and a value for a range is a mean over photon energy. The dip is the lowest clear local minimum from 390 to 750 nm, and its place is only rough.", "The lowest plasmon is taken as the first energy at which ε₁ rises through zero with an ε₂ under 2, or under 5 if that zero is sharp. The strongest peak of energy loss can lie far higher. Over 8 eV ε₁ often grazes zero, so the plasmon can be many eV wide, and another zero could have counted. Its energy hasn't been tested against measurement."], "values": {"unscreened_plasma_energy_of_free_electrons_eV": 7.11, "least_unscreened_plasma_energy_over_polarisations_eV": 6.45, "polarisation_of_plasmon_and_onset": "along c", "lowest_plasmon_eV": 22.74, "interband_onset_eV": null, "reflectance_percent": {"450 nm": 45, "550 nm": 44, "633 nm": 47, "650 nm": 49}, "permittivity_at_633_nm": {"ε1": -1.2, "ε2": 11}, "dip_in_reflectance": {"wavelength_nm": 580, "reflectance_percent": 43}, "interband_ε2": {"0.5 eV": 90, "0.75 eV": 39, "1 eV": 18, "1.25 eV": 11, "1.5 eV": 8.9, "2 eV": 11, "3 eV": 17, "5 eV": 15}, "plasmonic_quality_−ε1/ε2_at_633_nm": 0.11, "colour_CIELAB": {"L*": 72, "a*": 2, "b*": -1, "C*": 2}, "sunlight_absorbed_by_an_opaque_piece_percent": 34, "daylight_through_a_10_nm_film_percent": 33, "width_of_hyperbolic_range_eV": 0.0, "absorption_of_a_small_sphere_in_water_um2_per_um3": {"400 to 700 nm": 16, "700 to 1350 nm": 5.2}, "mean_interband_ε2_from_800_to_2500_nm": 27}, "structure": {"cell": {"a": 4.637, "b": 13.969, "c": 3.267}, "sites": [["Ta", "2a", 0, 0, 0], ["Ta", "4i", 0, 0.3386, 0], ["Ta", "4j", 0, 0.1694, 0.5], ["W", "2c", 0.5, 0, 0.5]], "relaxed_in": "r²SCAN", "starting_structure": "a calculated one from the Alexandria database"}, "ground_state": {"method": "r²SCAN", "program": "dft", "energy_above_hull_meV_per_atom": 14, "magnetic_order": "none"}, "notes_on_the_results": {"notes": ["The free electrons' plasma energy is 7.11 eV (6.4 along a, 6.8 along b and 8.0 along c). The plasmon is given for light polarised along c, where the crystal conducts best. That polarisation's ε₁ first rises through zero at 2.01 eV, but with an ε₂ of 12 that is too damped to count as a plasmon. The lowest zero that is sharp, or has little loss, is the plasmon at 22.74 eV.", "Up to 8 eV, the mean ε₂ of the transitions between bands has local peaks of 17 at 3.2 eV and 19 at 5.6 eV. For light polarised along c, the ε₂ of the transitions between bands is already over 1 at 0.3 eV, the lowest energy that is looked at, so no onset is given. A clear window, in which it stays under 1 just above the plasmon, is looked for only where the plasmon lies under 5 eV.", "At 633 nm, depending on the polarisation, it reflects 48% along a, 45% along b and 47% along c, a contrast of 2 points by the unrounded values.", "Between 0.5 and 5 eV, a small sphere of it in water absorbs with its most prominent peak at 1.87 eV, where its cross-section for each volume is 19 μm² per μm³ and ε is −4.4 + 9.8i for the polarisation that absorbs most. By 5 eV that cross-section has risen further, to 28. The sphere's plasmon needs ε₁ near −3.5 and a small ε₂.", "From 5.39 eV to 5.49 eV, ε₁ is negative for one polarisation and positive for another, and that is the widest of several such stretches. But to count as hyperbolic it has to be larger in size than ε₂ in both, and no such range is 0.05 eV wide. Within that stretch it comes nearest at 5.44 eV, where ε is −0.98 + 20i along a, 1.1 + 20i along b and 0.09 + 17i along c."]}, "run_times": {"this_property": ["r²SCAN single point with independent-particle optics (6 atoms, 560 k-points, 140-point k-mesh for the optics, 104 bands, k·p interpolation between the k-points): 64 s on 4 vCPUs (AMD EPYC)."]}}